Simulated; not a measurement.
{"formula": "Co2SiO4", "space_group": "Pnma", "property": "magnetic ground state among collinear orders", "method": {"name": "r²SCAN+U (U = 2.3 eV on Co)", "program": "dft", "known_error": "On oxides and halides with a U in our tests, it told rightly whether a magnet has a net moment or is an antiferromagnet in 158 of 184, missed measured ordered moments by 0.3 μB on average, and gave an order to 10 of 11 that really have none."}, "notes": ["The moments are spins alone, and a site's is that within a sphere whose radius is about 0.4 of its atom's shortest bond.", "A label such as Co1 counts that element's sites, in the structure's order.", "In our tests on oxides, the gap in r²SCAN with a U missed measured ones by 0.5 eV on average, and was about as often too wide as too narrow."], "caution": "Some of these results are doubtful; see the notes after them.", "structure": {"cell": {"a": 10.268, "b": 6.014, "c": 4.798}, "sites": [["Co", "4a", 0, 0, 0], ["Co", "4c", 0.2247, 0.25, 0.4919], ["Si", "4c", 0.4057, 0.25, 0.9271], ["O", "4c", 0.0527, 0.25, 0.715], ["O", "4c", 0.4078, 0.25, 0.2655], ["O", "8d", 0.1634, 0.5334, 0.2807]], "relaxed_in": "r²SCAN+U (U = 2.3 eV on Co)", "starting_structure": "a measured one from the Crystallography Open Database"}, "values": {"magnetic_order": "antiferromagnetic", "kind_of_order_is_decided_in_this_method": true, "net_moment_μB_per_formula_unit": 0.0, "site_moments_μB": {"Co1": [2.62, -2.62], "Co2": [2.62, -2.62], "O1": [0.04, -0.04], "O2": [0.09, -0.09], "O3": [0.03, -0.03]}, "list_of_orders": [{"order": "the ground state's order (spins opposed in none of the Co1–Co1 pairs at 3.01 Å, none of the Co1–Co2 pairs at 3.21 Å, all at 3.63 Å and half of the Co1–Co1 pairs at 5.67 Å)", "energy_meV_per_magnetic_atom": -10.2}, {"order": "spins opposed in none of the Co1–Co1 pairs at 3.01 Å, half of the Co1–Co2 pairs at 3.21 Å, none at 3.63 Å and 3/4 of the Co1–Co1 pairs at 5.67 Å", "energy_meV_per_magnetic_atom": -7.9}, {"order": "spins opposed in none of the Co1–Co1 pairs at 3.01 Å, half of the Co1–Co2 pairs at 3.21 Å, half at 3.63 Å and none of the Co1–Co1 pairs at 5.67 Å", "energy_meV_per_magnetic_atom": -7.1}, {"order": "spins opposed in all of the Co1–Co1 pairs at 3.01 Å, half of the Co1–Co2 pairs at 3.21 Å, half at 3.63 Å and all of the Co1–Co1 pairs at 5.67 Å", "energy_meV_per_magnetic_atom": -3.7}, {"order": "parallel spins", "energy_meV_per_magnetic_atom": 0}]}, "ground_state": {"method": "r²SCAN+U", "program": "dft", "energy_above_hull_meV_per_atom": 0}, "notes_on_the_results": {"notes": ["By their coarse meshes of k-points, the list's energies can be several meV off.", "Spins are parallel out to 3.20 Å, and opposed in all of the Co1–Co2 pairs at 3.63 Å and in all at 3.68 Å. The spins form alternating (001) layers, 2.4 Å apart.", "This is the lowest state found from 38 collinear starts. The list's distances and energies, per Co, are from rougher runs with fewer k-points, on the structure relaxed from parallel spins. With the two compared states relaxed and with the full k-points, this state lies 10.5 meV per Co below parallel spins. The list leaves out further states, from −7.0 up.", "The electrons with a U may settle in several states, and this is the lowest that a search found in this cell. The orbitals with a U have less symmetry than the starting structure, and the atoms were free to follow. A run that starts from free atoms' orbitals, with high parallel spins, ends instead in a metal. Before DFT's relaxation, which may have begun from a structure that a learned potential had relaxed, that lies 235 meV per atom above the lowest state that a search of the orbitals finds."]}}